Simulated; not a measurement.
{"formula": "KLiHg2Cl6", "space_group": "R-3", "property": "Bader charges", "method": {"name": "r²SCAN+rVV10, with Bader's analysis of the density", "program": "our DFT code", "known_error": "In our tests on over 100 crystals, our DFT code's and VASP's mean charges of an element differed by 0.01 e in the median, and by about 0.3 e at most, in perchlorates, where our DFT code's match a calculation with all the electrons."}, "notes": ["A Bader charge is not an oxidation state: in a salt it's usually smaller, and in an alloy it also counts how the atoms share the space.", "Our own script averages the atoms' charges, and gives any maximum of the density on a bond between two like atoms of a non-metal or metalloid to those atoms.", "The values leave out spin–orbit coupling.", "The remaining notes are on the crystal's structure and ground state.", "The gap of a halide in r²SCAN+rVV10 is typically 25 to 35% too narrow, by our tests."], "caution": "The crystal's structure or ground state is in some doubt; see the notes after the results.", "values": {"mean_charges_e": {"K": 0.88, "Li": 0.91, "Hg": 0.94, "Cl": -0.61}, "mean_basin_volumes_Å3": {"K": 21.6, "Li": 3.7, "Hg": 19.6, "Cl": 30.6}}, "structure": {"cell": {"a": 6.598, "c": 22.146}, "sites": [["K", "3a", 0, 0, 0], ["Li", "3b", 0, 0, 0.5], ["Hg", "6c", 0, 0, 0.1755], ["Cl", "18f", 0.0109, 0.3264, 0.5663]], "relaxed_in": "r²SCAN+rVV10", "starting_structure": "a calculated one from the Alexandria database"}, "ground_state": {"method": "r²SCAN+rVV10", "program": "our DFT code", "energy_above_hull_meV_per_atom": 41, "magnetic_order": "none"}, "notes_on_the_results": {"notes": ["The basins leave out 11% of the cell, where the density is under 0.001 electrons per bohr³.", "The remaining notes are on the crystal's structure and ground state.", "The crystal's relaxation moved far from the starting structure."]}, "run_times": {"this_property": ["Our DFT code, r²SCAN+rVV10 single point with Bader charges (10 atoms, 196 k-points): 5 s on 16 vCPUs (AMD EPYC)."]}}